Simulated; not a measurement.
{"formula": "NaNb13O33", "space_group": "C2/m", "property": "refractive index and optical absorption", "method": {"name": "r²SCAN by independent particles, moved to HSE06's gap, without excitons, local fields, phonons or spin–orbit coupling", "program": "dft", "known_error": "In our tests on 54 crystals with direct gaps over 1.2 eV, it missed the refractive index measured below the gap by 3% on average, while Abbe numbers were about a quarter too high, and absorption near the edge was often only half the measured."}, "notes": ["The onsets share the error of HSE06's gap. In our tests on 25 oxides of early transition metals to which it gave 2 to 4 eV, HSE06 missed the measured gap, mostly an edge of absorption, by 0.4 eV on average, and was usually too wide.", "Coordinates of k are in the reciprocal axes of the conventional cell.", "The remaining notes are on the crystal's structure and ground state.", "The gap in r²SCAN is typically 20 to 30% too narrow, by our tests."], "values": {"refractive_index_at_long_wavelengths": 2.15, "electronic_permittivity": 4.61, "refractive_index_at_589_nm": 2.22, "refractive_index_at_589_nm_by_polarisation": {"at 5° from a": 2.17, "along b": 2.23, "nearly perpendicular to the ab plane": 2.26}, "birefringence_at_long_wavelengths": 0.078, "birefringence_at_589_nm": 0.091, "abbe_number": 21, "onset_of_direct_absorption_at_1_per_μm_eV": 4.25, "onset_above_band_gap_eV": 1.06, "onset_of_direct_absorption_at_10_per_μm_eV": 4.47, "direct_absorption_at_589_nm_per_μm": 0, "efficiency_of_an_ideal_solar_cell_0.5_μm_thick_by_direct_absorption_percent": 0.0}, "structure": {"cell": {"a": 22.539, "b": 3.815, "c": 15.443, "beta": 91.57}, "sites": [["Na", "2a", 0, 0, 0], ["Nb", "2d", 0, 0.5, 0.5], ["Nb", "4i", 0.208, 0, 0.1262], ["Nb", "4i", 0.2756, 0, 0.3627], ["Nb", "4i", 0.3445, 0, 0.5948], ["Nb", "4i", 0.3634, 0, 0.0313], ["Nb", "4i", 0.4129, 0, 0.8237], ["Nb", "4i", 0.4299, 0, 0.2711], ["O", "2c", 0, 0, 0.5], ["O", "4i", 0.0706, 0, 0.747], ["O", "4i", 0.1102, 0, 0.1636], ["O", "4i", 0.1527, 0, 0.9971], ["O", "4i", 0.1798, 0, 0.4004], ["O", "4i", 0.233, 0, 0.2359], ["O", "4i", 0.249, 0, 0.6375], ["O", "4i", 0.2775, 0, 0.0691], ["O", "4i", 0.3047, 0, 0.4736], ["O", "4i", 0.3181, 0, 0.8884], ["O", "4i", 0.3469, 0, 0.3053], ["O", "4i", 0.371, 0, 0.7127], ["O", "4i", 0.4009, 0, 0.1331], ["O", "4i", 0.4178, 0, 0.5482], ["O", "4i", 0.4311, 0, 0.9543], ["O", "4i", 0.4653, 0, 0.3799], ["O", "4i", 0.488, 0, 0.7906]], "relaxed_in": "r²SCAN", "starting_structure": "a calculated one from the Materials Project"}, "ground_state": {"method": "r²SCAN", "program": "dft", "energy_above_hull_meV_per_atom": 8, "magnetic_order": "none"}, "notes_on_the_results": {"notes": ["Every transition is moved up by 0.97 eV, which makes the least direct gap 3.64 eV, as in HSE06. The band gap in HSE06 is 3.19 eV, and without phonons nothing is absorbed between the two.", "The transition across r²SCAN's least direct gap, at a point near k = (1, 0.45, −0.49), is forbidden or nearly so: its Kane energy 2|p|²/m is under 0.01 eV. The first transition at that point whose mean Kane energy is 1 eV or more lies 1.96 eV higher.", "Direct absorption that is under 1 per μm, but can still matter in a thick piece, begins at the least direct gap of 3.64 eV.", "Some polarisation reaches 1 per μm at 4.21 eV, and at 4.34 eV all of them do, a spread of 0.13 eV. The first polarisation lies along b and the last at 24° from a, 90° apart.", "Up to 11 eV, the mean ε₂, smoothed by 0.1 eV, has peaks of 7.6 at 6.8 eV and 4.6 at 10.2 eV.", "Sunlight (AM1.5G) offers 1.1 mA/cm² above the band gap of 3.19 eV, of which a film 500 nm thick on a mirror, with no reflection at its front, absorbs 0.0 by direct transitions. With only the radiative loss of a perfect absorber with that gap, a film's efficiency would be 0.0%. With so indirect a gap a real film also absorbs with a phonon's help, as silicon does, and could be far more efficient."]}, "run_times": {"this_property": ["HSE06 single point with band energies (47 atoms, 20 k-points, bands at 5 k-points): 60 s on 32 vCPUs (AMD EPYC).", "r²SCAN single point with independent-particle optics (47 atoms, 40 k-points, 20-point k-mesh for the optics, 394 bands, k·p interpolation between the k-points): 96 s on 16 vCPUs (AMD EPYC).", "r²SCAN single point with independent-particle optics (47 atoms, 40 k-points, 1 k-point for the optics, 139 empty bands): 43 s on 16 vCPUs (AMD EPYC).", "Together these used 69 vCPU-minutes."]}}